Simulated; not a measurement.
{"formula": "HfTa2Cr8Al", "space_group": "P3m1", "property": "optical response and colour of a metal", "method": {"name": "r²SCAN", "program": "dft", "known_error": "In our tests on 21 metals, its reflectance near 633 nm missed the measured one by 4 percentage points in the median, but by 19 to 28 in copper, TiN and AuAl₂, and in an earlier test by 38 in VN."}, "notes": ["The spectrum is that of independent particles, without local fields or spin–orbit coupling. The free electrons' damping isn't calculated, but taken as 0.1 eV. The transitions between bands are smeared by 0.1 eV, and their lifetimes, which would smooth peaks and dips, are left out.", "A reflectance is a flat surface's at normal incidence, and the colour is that of its mirror reflection in daylight. They and ε are means over polarisations. The film is free-standing and has that mean ε, and the sunlight is AM1.5G. The sphere is far smaller than the wavelength, and a value for a range is a mean over photon energy.", "The lowest plasmon is taken as the first energy at which ε₁ rises through zero with an ε₂ under 2, or under 5 if that zero is sharp. The strongest peak of energy loss can lie far higher. Over 8 eV ε₁ often grazes zero, so the plasmon can be many eV wide, and another zero could have counted. Its energy hasn't been tested against measurement.", "The remaining notes are on the crystal's structure and ground state.", "r²SCAN puts the magnetic metals Cr, Fe and Co too low in energy beside many of their compounds, so one that has been made can seem unstable, most of all where that element is among its competing phases."], "structure": {"cell": {"a": 4.865, "c": 7.983}, "sites": [["Hf", "1a", 0, 0, 0], ["Ta", "1b", "1/3", "2/3", 0.1267], ["Ta", "1b", "1/3", "2/3", 0.5033], ["Cr", "1c", "2/3", "1/3", 0.0615], ["Cr", "1c", "2/3", "1/3", 0.5619], ["Cr", "3d", 0.4974, 0.5026, 0.8084], ["Cr", "3d", 0.8368, 0.1632, 0.3165], ["Al", "1a", 0, 0, 0.6243]], "relaxed_in": "r²SCAN", "starting_structure": "a calculated one, made by putting other elements into a structure from the Materials Project or the Crystallography Open Database and relaxing it with the learned potential PET-OMat"}, "values": {"unscreened_plasma_energy_of_free_electrons_eV": 3.21, "least_unscreened_plasma_energy_over_polarisations_eV": 3.13, "polarisation_of_plasmon_and_onset": "none, as they are those of the mean ε", "lowest_plasmon_eV": 20.74, "interband_onset_eV": null, "reflectance_percent": {"450 nm": 62, "550 nm": 61, "633 nm": 61, "650 nm": 61}, "permittivity_at_633_nm": {"ε1": 5.1, "ε2": 36}, "interband_ε2": {"0.5 eV": 69, "0.75 eV": 55, "1 eV": 56, "1.25 eV": 44, "1.5 eV": 41, "2 eV": 36, "3 eV": 23, "5 eV": 10}, "colour_CIELAB": {"L*": 82, "a*": 0, "b*": 0, "C*": 0}, "sunlight_absorbed_by_an_opaque_piece_percent": 38, "daylight_through_a_10_nm_film_percent": 12, "width_of_hyperbolic_range_eV": 0.0, "absorption_of_a_small_sphere_in_water_um2_per_um3": {"400 to 700 nm": 8.8, "700 to 1350 nm": 3.0}, "mean_interband_ε2_from_800_to_2500_nm": 53}, "ground_state": {"method": "r²SCAN", "program": "dft", "energy_above_hull_meV_per_atom": 179, "magnetic_order": "none"}, "notes_on_the_results": {"notes": ["The free electrons' plasma energy is 3.21 eV (3.1 across c and 3.4 along c). The mean ε₁ first rises through zero at 0.34 eV, but with an ε₂ of 79 that is too damped to count as a plasmon. The lowest zero that is sharp, or has little loss, is the plasmon at 20.74 eV.", "Up to 8 eV, the mean ε₂ of the transitions between bands has a local peak of 71 at 0.6 eV. It is already over 1 at 0.3 eV, the lowest energy that is looked at, so no onset is given. A clear window, in which it stays under 1 just above the plasmon, is looked for only where the plasmon lies under 5 eV.", "The absorption of a small sphere of it in water has no strong, clear peak between 0.5 and 5 eV, but rises to 48 μm² per μm³ by 5 eV. The sphere's plasmon needs ε₁ near −3.5 and a small ε₂.", "From 2.28 eV to 2.39 eV, ε₁ is negative for one polarisation and positive for another, and that is the widest of several such stretches. But to count as hyperbolic it has to be larger in size than ε₂ in both, and no such range is 0.05 eV wide. Within that stretch it comes nearest at 2.32 eV, where ε is −0.17 + 32i across c and 1.3 + 33i along c."]}, "run_times": {"this_property": ["r²SCAN single point with independent-particle optics (12 atoms, 450 k-points, 192 bands, k·p interpolation between the k-points): 2.9 min on 4 vCPUs (AMD EPYC)."]}}